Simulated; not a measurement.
{"formula": "NiMnTe4", "space_group": "P2/m", "property": "relaxed structure and formation energy", "method": {"name": "r²SCAN+rVV10", "program": "dft", "known_error": "On layered crystals in our tests, it missed measured formation enthalpies by 0.08 eV per atom and volumes by 1.9% on average. Its competing phases and elements may have used any of our builds. Put on one zero, their energies agreed within 0.13 meV per atom in nine of ten, but about one magnetic run in fifty ended in another state."}, "notes": ["A learned potential took the relaxation's first steps, and DFT finished it. No distortion of lower symmetry was looked for, except any that an order of spins or orbitals brings, so the crystal may be unstable against one.", "The values with spin–orbit coupling rest on a further run, with no atom moved and the spins started along c. All the others leave it out.", "The hull is built from a list of measured and predicted phases of these elements, in the same method. Most of those were relaxed by a learned potential and then loosely by DFT, which in a few left the potential's cell as it was.", "In our tests the cohesive energies of 22 transition metals missed by 0.4 eV per atom on average, and a compound carries its elements' errors in proportion.", "The states at the Fermi level are averaged over about 0.1 eV.", "A label such as Te1 counts that element's sites, in the structure's order.", "Our list of phases has no other structure of this formula, so none was compared.", "r²SCAN+rVV10 can give a metal moments that are too large, or that the real one lacks, and can choose the wrong order."], "structure": {"cell": {"a": 5.582, "b": 3.889, "c": 6.769, "beta": 90.87}, "sites": [["Ni", "1a", 0, 0, 0], ["Mn", "1f", 0, 0.5, 0.5], ["Te", "2m", 0.2624, 0, 0.3278], ["Te", "2n", 0.2391, 0.5, 0.8493]], "relaxed_in": "r²SCAN+rVV10", "before_relaxation": {"source": "a calculated one from the Alexandria database", "space_group": "P2/m", "cell": {"a": 5.675, "b": 3.869, "c": 6.762, "beta": 91.77}, "sites": [["Ni", "1a", 0, 0, 0], ["Mn", "1f", 0, 0.5, 0.5], ["Te", "2m", 0.2554, 0, 0.3354], ["Te", "2n", 0.2347, 0.5, 0.8436]]}}, "values": {"formation_energy_eV_per_atom": -0.293, "energy_above_hull_meV_per_atom": 35, "cohesive_energy_eV_per_atom": 3.36, "band_gap_eV": 0.0, "states_at_fermi_level_per_eV_per_atom": 0.42, "unenhanced_sommerfeld_coefficient_mJ_per_K2_per_mol_of_atoms": 0.99, "density_g_per_cm3": 7.05, "volume_Å3_per_atom": 24.49, "magnetic_order": "ferromagnetic", "kind_of_order_is_decided_in_this_method": true, "net_moment_μB_per_formula_unit": 3.41, "formation_energy_with_spin_orbit_eV_per_atom": -0.293, "band_gap_with_spin_orbit_eV": 0.0, "states_at_fermi_level_with_spin_orbit_per_eV_per_atom": 0.44, "dimensions_of_bonding": 2, "is_polar": false, "nearest_neighbours_Å": {"Ni–Te": 2.58, "Mn–Te": 2.7}, "neighbours": {"Ni": "6 Te (4 at 2.58 and 2 at 2.64 Å) [NiTe₆ octahedron, angles 82 to 98°]", "Mn": "6 Te (2 at 2.70 and 4 at 2.71 Å) [MnTe₆ octahedron, angles 83 to 97°]", "Te1": "1 Ni at 2.64 Å and 2 Mn at 2.71 Å", "Te2": "2 Ni at 2.58 Å and 1 Mn at 2.70 Å"}, "shortest_distances_of_other_pairs_Å": {"Ni–Ni": 3.89, "Mn–Mn": 3.89, "Ni–Mn": 3.9}, "lowest_mixture_of_other_formulas": [{"formula": "NiTe2", "space_group": "P-3m1", "share_of_atoms": 0.5, "formation_energy_eV_per_atom": -0.245, "structure_is_from": "the Materials Project"}, {"formula": "MnTe2", "space_group": "P-3m1", "share_of_atoms": 0.5, "formation_energy_eV_per_atom": -0.41, "structure_is_by_analogy": true}], "energy_above_that_mixture_meV_per_atom": 35}, "notes_on_the_results": {"notes": ["Through its 6 Te, Ni shares edges with 2 Ni and 4 Mn. Through its 6 Te, Mn shares edges with 4 Ni and 2 Mn.", "The strongest bonds, judged by their lengths, form layers, and the shortest contact between those is Te–Te at 3.50 Å.", "The formation energy is relative to ferromagnetic fcc Ni, antiferromagnetic δ-Mn (lower in r²SCAN+rVV10 than its usual form) and trigonal Te.", "The MnTe₂ in the mixture lies 5 meV per atom below a measured form, which is in space group Pa-3 (COD 1011352).", "The relaxed crystal is itself among the listed phases, one built by analogy with a form of NiCoTe₄."]}, "run_times": {"relaxation_and_ground_state": ["The learned potential PET-OMat, first guess at the structure, which DFT may not use (6 atoms): 8 s on 4 vCPUs (AMD EPYC).", "r²SCAN+rVV10 single point (6 atoms, 60 k-points, spin-polarised): 12 s on 4 vCPUs (AMD EPYC).", "r²SCAN+rVV10 single point, 14 runs (spin-polarised, light settings): from 9 s (6 atoms, 320 k-points) to 19 s (24 atoms, 70 k-points) on 16 vCPUs (AMD EPYC), summing to 2.9 min.", "r²SCAN+rVV10 relaxation, 7 runs (spin-polarised): from 20 s (6 atoms, 280 k-points, 7 steps) to 2.2 min (24 atoms, 168 k-points, 6 steps) on 16 vCPUs (AMD EPYC), summing to 6.5 min.", "r²SCAN+rVV10 single point with band energies (6 atoms, 672 k-points, bands at 395 k-points, spin-polarised): 27 s on 16 vCPUs (AMD EPYC).", "r²SCAN+rVV10 single point with density of states (6 atoms, 144 k-points, 1,152-point k-mesh for the density of states, spin-polarised): 15 s on 16 vCPUs (AMD EPYC).", "r²SCAN+rVV10+SOC single point with density of states (6 atoms, 144 k-points, 1,152-point k-mesh for the density of states): 45 s on 16 vCPUs (AMD EPYC).", "Together these used 2.9 vCPU-hours."]}}